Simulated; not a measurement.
{"formula": "K2NaLiS2", "space_group": "Ibam", "property": "band gap", "method": {"name": "HSE06, without phonons or spin–orbit coupling, but for the values that name the coupling", "program": "dft", "known_error": "In our tests on 150 semiconductors to which it gave 1 to 4 eV, HSE06 missed the measured gap by 0.3 eV on average, and was up to about 1 eV too narrow in ionic ones."}, "notes": ["Coordinates of k are in the reciprocal axes of the conventional cell."], "structure": {"cell": {"a": 6.369, "b": 14.194, "c": 6.288}, "sites": [["K", "8j", 0.2451, 0.3268, 0], ["Na", "4a", 0, 0, 0.25], ["Li", "4b", 0.5, 0, 0.25], ["S", "8j", 0.2284, 0.6008, 0]], "relaxed_in": "r²SCAN", "starting_structure": "a calculated one from the Alexandria database"}, "values": {"band_gap_eV": 3.81, "gap_type": "indirect", "valence_top_at": "zone-boundary point k = (0, 1, 0)", "conduction_bottom_at": "Γ", "least_direct_gap_eV": 3.84, "least_direct_gap_at": "Γ", "band_gap_with_spin_orbit_eV": 3.79}, "ground_state": {"method": "r²SCAN", "program": "dft", "energy_above_hull_meV_per_atom": 16, "band_gap_eV": 3.4, "magnetic_order": "none"}, "notes_on_the_results": {"notes": ["The gap with spin–orbit coupling is HSE06's, less the 0.02 eV that the coupling takes from the gap in r²SCAN on this structure."]}, "run_times": {"this_property": ["HSE06 single point with band energies (12 atoms, 3×3×3 k-mesh, bands at 5 k-points): 8 s on 16 vCPUs (AMD EPYC).", "r²SCAN+SOC single point with band energies (12 atoms, 32 k-points, with a search for the band edges over many further k-points): 11 s on 16 vCPUs (Intel Xeon).", "Together these used 5.1 vCPU-minutes.", "Of these, the runs added for a study of the band edges with spin–orbit coupling (methods run: r²SCAN+SOC) used 2.9 vCPU-minutes.", "A calculation may also rest on runs that weren't added for it."]}}